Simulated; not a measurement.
{"formula": "Ni3Sb5Te", "space_group": "P2/m", "property": "Mössbauer parameters", "of": {"nucleus": "121Sb"}, "method": {"name": "r²SCAN", "program": "dft", "known_error": "In our tests its isomer shifts missed 16 measured ones by 0.5 mm/s on average, and its quadrupole couplings missed 83 measured ones of various elements, three of them Sb's, by 10% in the median."}, "notes": ["The parameters are for atoms at rest. Velocities are for the γ ray of 37.13 keV. The coupling is eQVzz, for the ground level's tabulated quadrupole moment Q of −543 mb (Stone, IAEA, INDC(NDS)-0833, 2021). A site's number counts its element's sites in the structure's order.", "The isomer shift is against InSb, from the density at the nucleus by a straight line that is fitted to the measured shifts of 16 sites. In our tests that line put InSb itself at +0.47 mm/s, and not at zero. How well it ranks similar crystals hasn't been tested.", "Spin–orbit coupling is left out, which can move the gradients at and beside Sb and Te. In our tests it moved some heavy elements' by next to nothing, and Bi's in Bi₂Se₃ by over half."], "values": {"sites": {"Sb1": {"isomer_shift_mm_per_s": -0.99, "quadrupole_coupling_mm_per_s": -4.85, "Vzz_1e21_V_per_m2": 11.1, "asymmetry": 0.25, "Vzz_axis": "at 75° to its shortest bond (to Ni)"}, "Sb2": {"isomer_shift_mm_per_s": -1.01, "quadrupole_coupling_mm_per_s": -3.39, "Vzz_1e21_V_per_m2": 7.73, "asymmetry": 0.21, "Vzz_axis": "at 87° to its shortest bond (to Ni)"}, "Sb3": {"isomer_shift_mm_per_s": -1.09, "quadrupole_coupling_mm_per_s": -3.66, "Vzz_1e21_V_per_m2": 8.35, "asymmetry": 0.24, "Vzz_axis": "at 90° to its shortest bond (to Ni)"}, "Sb4": {"isomer_shift_mm_per_s": -1.14, "quadrupole_coupling_mm_per_s": -3.68, "Vzz_1e21_V_per_m2": 8.4, "asymmetry": 0.66, "Vzz_axis": "at 90° to its shortest bond (to Ni)"}, "Sb5": {"isomer_shift_mm_per_s": -1.57, "quadrupole_coupling_mm_per_s": -11.04, "Vzz_1e21_V_per_m2": 25.2, "asymmetry": 0.09, "Vzz_axis": "at 81° to its shortest bond (to Ni)"}}, "mean_isomer_shift_mm_per_s": -1.16}, "structure": {"cell": {"a": 6.289, "b": 3.897, "c": 15.728, "beta": 90.13}, "sites": [["Ni", "1a", 0, 0, 0], ["Ni", "1h", 0.5, 0.5, 0.5], ["Ni", "2m", 0.0008, 0, 0.3332], ["Ni", "2n", 0.4981, 0.5, 0.8323], ["Sb", "2m", 0.361, 0, 0.591], ["Sb", "2m", 0.3619, 0, 0.9275], ["Sb", "2m", 0.3643, 0, 0.2615], ["Sb", "2n", 0.1401, 0.5, 0.4268], ["Sb", "2n", 0.1452, 0.5, 0.0913], ["Te", "2n", 0.1357, 0.5, 0.7606]], "relaxed_in": "r²SCAN", "starting_structure": "a guess, made by putting other elements into another crystal's structure, and relaxing or resizing it with learned potentials"}, "ground_state": {"method": "r²SCAN", "program": "dft", "energy_above_hull_meV_per_atom": 7, "magnetic_order": "none"}, "notes_on_the_results": {"notes": ["By Löwdin's projections, Sb1's valence shell holds 1.76 s and 3.36 p electrons, of which the p orbital along the axis of Vzz holds 1.02 electrons, and the two across it 1.17 each on average; Sb4's valence shell holds 1.77 s and 3.32 p electrons, of which the p orbital along the axis of Vzz holds 1.03 electrons, and the two across it 1.15 each on average; Sb5's valence shell holds 1.79 s and 3.27 p electrons, of which the p orbital along the axis of Vzz holds 0.92 electrons, and the two across it 1.18 each on average. These counts move charge from anions to cations, so they compare only between sites with like neighbours, and to about 0.03 electron. In our tests such counts followed large changes of a gradient, but not always those of about 10%. In a few test crystals an s electron was worth about −19 mm/s of shift, and a p electron +1."]}, "run_times": {"this_property": ["r²SCAN single point with electric field gradients, 2 runs (18 atoms): 35 s (224 k-points) and 1.7 min (448 k-points) on 16 vCPUs (Intel Xeon).", "r²SCAN single point (18 atoms, 224 k-points): 53 s on 16 vCPUs (Intel Xeon).", "Together these used 51 vCPU-minutes."]}}